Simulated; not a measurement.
{"material": "amorphous SiO₂/largely crystalline HfO₂ with an oxide layer of 75% Al and 25% Sc", "family": "dipole layers between amorphous silica and largely crystalline hafnia", "design": {"dopant": "Sc", "codopant": "Al", "share": 75}, "added_cations_1e14_per_cm2": {"Al": 5.44, "Sc": 1.81}, "method": "Learned potentials made this structure. NEP89 quenched the two films, and PET-MAD relaxed them, and then, with every mass set to 25 u, melted the middle of the stack at 5000 K, held it at 3200 K for 4.5 ps, cooled it to 1400 K in 9 ps and then to 100 K, and relaxed it. r²SCAN at 500 eV (PAW, Γ point, dipole correction) then relaxed it for up to 12 steps, towards 0.12 eV/Å. Atoms tagged 0 stayed where the potentials put them, and those tagged 2 moved as one body. The undoped stacks' and crystalline oxides' values were calculated beforehand in the DFT code, with the same PAW files. A threshold shift is the vacuum step of a blank, which is the same stack with a layer of HfO₂, less this stack's.", "check_against_measurements": "This method missed its check: for six elements, differences between mean shifts were 0.32 V off, where 0.25 was allowed and predicting no change gives 0.44. That supports a large change's direction, and not its size. The other quantities are unchecked. Measured with Al alone, in other stacks: +40 mV for each 10¹⁴/cm² (Suarez-Segovia et al., IEEE Electron Device Letters), and +0.12 V for 0.56 nm of its oxide (Zheng et al., IEEE Transactions on Electron Devices, 2022). Measured with Sc alone, in other stacks: −0.05 V for a whole film of its oxide, with fixed charge taken out (Adachi et al., ECS Transactions 11(4), 157, 2007).", "limits": "There is no silicon channel, gate metal or fixed charge, and the layer was put at the interface by hand. The potentials have no explicit long-range electrostatics. PET-MAD's energies favour large dipoles more than r²SCAN's do, so it probably exaggerates differences between layers. The slab's free faces can set its gap. The melt's height is fixed by an assumed volume for each oxide, which the added thickness mostly repeats.", "note": "This is one small glass. Its step scatters from glass to glass by 0.6 to 1.2 V, depending on the layer, so only the mean of many is a prediction. A state's shares are as the DFT code divides it among the atoms, and another division would give other shares.", "zero_of_the_shifts": "The blank only adds HfO₂ to HfO₂, which should shift nothing, yet its vacuum step lies 0.26 ± 0.05 V from that of the stack with no layer, for an unknown cause. So the zero of these shifts is unsure by about that much, and those from the blank were mostly more negative than the measured ones.", "threshold_shift_of_all_cells_V": {"mean": 0.098, "standard_error": 0.076, "cells": 128, "mean_from_the_stack_with_no_layer": 0.363}, "r2SCAN": {"vacuum_step_hafnia_less_silica_eV": -0.975, "slab_gap_eV": 3.828, "highest_filled_state_shares": {"O": 0.96, "Si": 0.0, "Hf": 0.04, "Al": 0.0, "Sc": 0.0}, "lowest_empty_state_shares": {"O": 0.25, "Si": 0.02, "Hf": 0.06, "Al": 0.01, "Sc": 0.67}, "threshold_shift_V": -0.447, "largest_force_left_eV_per_angstrom": 0.094, "dopants": {"Al": {"effective_coordination_number": 4.12, "oxygen_bond_angstrom": 1.783, "share_of_its_oxygens_on_Si": 0.39, "share_of_its_oxygens_on_Hf": 0.7}, "Sc": {"effective_coordination_number": 4.68, "oxygen_bond_angstrom": 2.09, "share_of_its_oxygens_on_Si": 0.5, "share_of_its_oxygens_on_Hf": 0.62}}, "Si_O_Si_bridges": 40, "oxygens_on_one_Si": 16, "O_O_bonds": 0}, "structure_from_the_learned_potentials": {"cell_angstrom": [10.5, 10.5, 29.0], "elements": "O O Si O O O O O O Si Si O Si Si Si O O O Si O O O Si O O O Si Si O O Si O O O Si O Si O O Si O O O O O Si O Si O Si Si O O Si Si Si O O O O O Si O O O O Si Si O O O O Hf Hf O Hf O O Hf O Hf O O Hf Hf O Hf O Hf O O O O O O Hf O O O O O Hf O Hf O O Hf Hf O O Hf O O O O O O O O O Hf O O O O Hf O O Hf Hf Hf O O Hf O Hf Hf O O O O O Hf O O O Al O O Sc O O O O Al O Al O Al Al O Sc O Al", "tags": "10000100011111010100010000011110100100011101110110011100100100010010101011121212111122212122221111112211112121212221212212112212111122222222112211111111111111111111", "positions_angstrom": [[5.261, 4.409, 10.423], [2.27, 1.735, 8.643], [4.449, 5.534, 6.445], [8.019, 7.15, 5.452], [8.524, 3.012, 6.677], [0.919, 4.235, 10.51], [5.318, 6.712, 5.704], [0.569, 9.319, 8.893], [6.514, 10.289, 7.943], [2.779, 0.774, 9.893], [0.529, 7.145, 12.548], [5.668, 8.45, 9.782], [0.622, 1.666, 12.144], [4.685, 2.315, 17.324], [6.81, 8.898, 8.76], [3.978, 1.938, 15.879], [5.598, 1.404, 6.08], [8.316, 9.052, 9.391], [6.651, 0.181, 6.345], [6.735, 7.722, 7.65], [9.37, 0.597, 8.096], [3.503, 0.185, 13.508], [8.494, 4.187, 7.79], [1.124, 5.967, 8.568], [9.398, 8.479, 7.143], [2.342, 7.92, 7.421], [1.857, 1.486, 7.055], [9.897, 3.643, 10.427], [4.138, 1.008, 10.808], [0.036, 5.769, 13.347], [6.524, 1.227, 14.21], [7.057, 4.287, 8.49], [7.062, 8.519, 11.889], [2.818, 5.676, 6.351], [5.484, 4.293, 8.835], [4.872, 6.179, 17.843], [4.62, 2.615, 6.578], [8.17, 0.663, 5.908], [8.886, 5.684, 7.373], [5.588, 8.142, 11.336], [0.086, 0.546, 13.166], [9.708, 8.122, 12.539], [1.88, 10.378, 6.823], [5.171, 6.659, 11.838], [8.883, 4.555, 11.308], [1.489, 5.683, 10.122], [4.791, 5.529, 8.04], [4.321, 5.278, 11.424], [4.48, 9.145, 11.947], [1.972, 9.331, 8.056], [1.638, 6.504, 7.102], [6.042, 2.764, 14.535], [0.96, 2.932, 13.17], [8.178, 7.992, 12.916], [9.27, 1.555, 6.773], [6.573, 7.714, 6.03], [0.734, 6.818, 10.985], [0.367, 1.914, 6.496], [4.869, 4.063, 5.845], [5.932, 0.854, 12.723], [4.868, 2.918, 8.179], [9.285, 6.987, 6.491], [3.149, 9.836, 9.048], [7.702, 6.433, 13.23], [9.59, 3.572, 8.818], [6.321, 9.27, 5.558], [4.507, 0.284, 12.222], [9.541, 9.507, 8.399], [1.698, 0.931, 11.114], [3.066, 2.214, 6.258], [3.053, 5.743, 10.533], [0.346, 6.641, 6.1], [6.662, 6.776, 18.257], [8.388, 4.421, 19.381], [10.323, 8.346, 19.664], [3.155, 0.706, 22.01], [6.592, 0.63, 19.809], [8.405, 9.798, 21.532], [4.811, 9.836, 19.41], [6.654, 7.393, 23.545], [10.407, 1.612, 17.777], [8.632, 2.508, 18.61], [9.908, 5.588, 19.503], [4.145, 10.339, 15.982], [10.155, 5.954, 22.022], [3.151, 4.58, 23.495], [8.408, 3.289, 23.118], [1.098, 2.997, 18.136], [4.906, 8.541, 23.116], [3.873, 3.51, 17.952], [1.406, 7.07, 21.729], [4.904, 1.825, 21.725], [4.906, 7.072, 21.727], [3.153, 9.83, 23.478], [6.335, 2.568, 17.306], [8.572, 9.297, 19.514], [9.958, 10.331, 15.849], [10.161, 7.936, 16.097], [1.263, 0.11, 17.654], [3.248, 8.251, 19.774], [10.154, 7.392, 23.544], [3.155, 5.953, 22.022], [3.098, 0.33, 19.919], [3.3, 7.256, 18.108], [4.288, 8.958, 17.468], [8.581, 7.782, 18.011], [6.654, 5.956, 22.019], [6.026, 7.118, 14.635], [10.159, 2.14, 23.538], [5.69, 5.224, 15.155], [8.405, 8.544, 23.116], [6.692, 7.693, 16.35], [8.41, 4.548, 21.539], [1.409, 1.824, 21.72], [1.401, 9.796, 21.531], [1.979, 5.719, 18.153], [6.657, 9.836, 23.488], [8.147, 10.433, 17.754], [4.91, 9.797, 21.532], [10.16, 4.582, 23.496], [1.435, 9.589, 19.457], [3.155, 2.136, 23.545], [6.882, 5.653, 19.91], [10.149, 0.415, 19.713], [4.901, 4.546, 21.539], [4.904, 3.289, 23.12], [10.327, 2.346, 15.759], [6.656, 4.583, 23.49], [8.438, 8.934, 16.251], [0.445, 4.096, 14.841], [0.027, 6.625, 17.805], [2.38, 4.195, 15.623], [8.404, 7.073, 21.727], [10.157, 0.705, 22.012], [6.655, 2.142, 23.541], [1.405, 8.54, 23.116], [6.655, 0.707, 22.013], [3.158, 7.39, 23.548], [10.154, 9.834, 23.487], [8.406, 1.824, 21.725], [10.481, 5.208, 16.463], [7.735, 5.077, 17.527], [1.408, 3.289, 23.118], [1.405, 4.545, 21.536], [2.322, 9.51, 15.368], [9.964, 2.175, 11.096], [7.248, 1.396, 18.356], [5.961, 0.108, 15.272], [8.097, 1.216, 14.363], [7.257, 3.985, 15.765], [7.744, 8.644, 14.328], [4.418, 8.204, 14.542], [1.496, 8.179, 17.69], [4.002, 4.513, 12.794], [2.964, 8.951, 13.779], [4.735, 0.78, 17.881], [2.28, 4.106, 17.475], [6.52, 8.506, 19.394], [0.896, 9.313, 16.355], [9.787, 1.058, 14.604], [8.756, 4.16, 14.416], [4.192, 3.802, 14.591], [1.815, 7.852, 13.149], [8.864, 5.1, 12.94]]}, "structure_after_r2SCAN": {"cell_angstrom": [10.5, 10.5, 29.0], "elements": "O O Si O O O O O O Si Si O Si Si Si O O O Si O O O Si O O O Si Si O O Si O O O Si O Si O O Si O O O O O Si O Si O Si Si O O Si Si Si O O O O O Si O O O O Si Si O O O O Hf Hf O Hf O O Hf O Hf O O Hf Hf O Hf O Hf O O O O O O Hf O O O O O Hf O Hf O O Hf Hf O O Hf O O O O O O O O O Hf O O O O Hf O O Hf Hf Hf O O Hf O Hf Hf O O O O O Hf O O O Al O O Sc O O O O Al O Al O Al Al O Sc O Al", "tags": "10000100011111010100010000011110100100011101110110011100100100010010101011121212111122212122221111112211112121212221212212112212111122222222112211111111111111111111", "positions_angstrom": [[5.252, 4.404, 10.42], [2.27, 1.735, 8.643], [4.449, 5.534, 6.445], [8.019, 7.15, 5.452], [8.524, 3.012, 6.677], [0.962, 4.195, 10.481], [5.318, 6.712, 5.704], [0.569, 9.319, 8.893], [6.514, 10.289, 7.943], [2.802, 0.77, 9.869], [0.525, 7.143, 12.477], [5.625, 8.44, 9.731], [0.648, 1.621, 12.093], [4.686, 2.201, 17.226], [6.81, 8.898, 8.76], [3.962, 1.866, 15.782], [5.598, 1.404, 6.08], [8.313, 9.05, 9.391], [6.651, 0.181, 6.345], [6.735, 7.722, 7.65], [9.37, 0.597, 8.096], [3.569, 0.208, 13.429], [8.494, 4.187, 7.79], [1.124, 5.967, 8.568], [9.398, 8.479, 7.143], [2.342, 7.92, 7.421], [1.857, 1.486, 7.055], [9.934, 3.612, 10.408], [4.178, 1.034, 10.741], [0.056, 5.776, 13.294], [6.539, 1.166, 14.086], [7.057, 4.287, 8.49], [7.021, 8.474, 11.798], [2.818, 5.676, 6.351], [5.484, 4.293, 8.835], [4.893, 6.029, 17.572], [4.62, 2.615, 6.578], [8.17, 0.663, 5.908], [8.886, 5.684, 7.373], [5.537, 8.118, 11.279], [0.079, 0.496, 13.088], [9.704, 8.122, 12.442], [1.88, 10.378, 6.823], [5.137, 6.645, 11.834], [8.922, 4.529, 11.268], [1.489, 5.66, 10.103], [4.791, 5.529, 8.04], [4.286, 5.267, 11.397], [4.417, 9.132, 11.864], [1.972, 9.331, 8.056], [1.638, 6.504, 7.102], [5.983, 2.682, 14.361], [1.012, 2.883, 13.093], [8.172, 7.993, 12.81], [9.27, 1.555, 6.773], [6.573, 7.714, 6.03], [0.686, 6.784, 10.919], [0.367, 1.914, 6.496], [4.869, 4.063, 5.845], [6.031, 0.745, 12.579], [4.868, 2.918, 8.179], [9.285, 6.987, 6.491], [3.149, 9.836, 9.048], [7.732, 6.425, 13.14], [9.59, 3.572, 8.818], [6.321, 9.27, 5.558], [4.552, 0.284, 12.133], [9.541, 9.507, 8.399], [1.736, 0.874, 11.093], [3.066, 2.214, 6.258], [3.053, 5.776, 10.489], [0.346, 6.641, 6.1], [6.683, 6.577, 18.048], [8.423, 4.238, 19.173], [10.363, 8.164, 19.407], [3.18, 0.476, 21.791], [6.637, 0.429, 19.612], [8.429, 9.568, 21.312], [4.859, 9.649, 19.204], [6.678, 7.163, 23.326], [10.434, 1.461, 17.616], [8.64, 2.315, 18.411], [9.913, 5.434, 19.339], [4.153, 10.258, 15.828], [10.179, 5.724, 21.802], [3.175, 4.35, 23.276], [8.432, 3.059, 22.899], [1.087, 2.863, 18.03], [4.93, 8.311, 22.896], [3.872, 3.36, 17.911], [1.43, 6.84, 21.51], [4.928, 1.595, 21.505], [4.93, 6.842, 21.508], [3.177, 9.6, 23.259], [6.332, 2.464, 17.156], [8.577, 9.112, 19.308], [9.963, 10.286, 15.77], [10.194, 7.869, 15.92], [1.334, -0.004, 17.476], [3.292, 8.064, 19.565], [10.178, 7.162, 23.325], [3.179, 5.723, 21.802], [3.131, 0.131, 19.702], [3.33, 7.108, 17.89], [4.32, 8.832, 17.274], [8.592, 7.594, 17.823], [6.678, 5.726, 21.799], [6.006, 7.011, 14.45], [10.183, 1.91, 23.319], [5.68, 5.132, 14.977], [8.429, 8.314, 22.897], [6.762, 7.513, 16.138], [8.434, 4.318, 21.319], [1.433, 1.594, 21.5], [1.425, 9.566, 21.312], [1.994, 5.603, 18.075], [6.682, 9.606, 23.268], [8.09, 10.252, 17.564], [4.935, 9.567, 21.313], [10.184, 4.352, 23.276], [1.489, 9.42, 19.243], [3.179, 1.906, 23.326], [6.9, 5.442, 19.689], [10.161, 0.216, 19.5], [4.925, 4.316, 21.32], [4.929, 3.059, 22.9], [10.355, 2.293, 15.643], [6.68, 4.353, 23.27], [8.452, 8.8, 16.092], [0.472, 4.045, 14.769], [0.057, 6.556, 17.694], [2.393, 4.12, 15.581], [8.428, 6.843, 21.508], [10.181, 0.475, 21.792], [6.679, 1.912, 23.322], [1.43, 8.31, 22.897], [6.679, 0.477, 21.794], [3.182, 7.16, 23.328], [10.179, 9.604, 23.267], [8.431, 1.594, 21.506], [10.488, 5.141, 16.354], [7.762, 4.902, 17.324], [1.432, 3.058, 22.898], [1.43, 4.314, 21.317], [2.331, 9.471, 15.178], [10.002, 2.13, 11.038], [7.238, 1.233, 18.154], [5.977, 0.06, 15.145], [8.107, 1.273, 14.302], [7.248, 3.864, 15.598], [7.74, 8.686, 14.185], [4.445, 8.185, 14.414], [1.562, 8.062, 17.459], [3.907, 4.491, 12.734], [3.02, 8.937, 13.599], [4.787, 0.653, 17.732], [2.291, 3.98, 17.432], [6.541, 8.306, 19.186], [0.92, 9.231, 16.173], [9.789, 1.01, 14.523], [8.778, 4.119, 14.316], [4.166, 3.717, 14.507], [1.84, 7.844, 13.008], [8.899, 5.095, 12.884]]}, "run_times": ["melt and quench of 2 cells with the learned potential PET-MAD, 64 runs (164 atoms): 2,439 to 7,395 s each on 4 vCPUs (AMD EPYC, Intel Xeon).", "r²SCAN relaxation, 128 runs (164 atoms): 96 to 941 s each on 16 vCPUs (AMD EPYC, Intel Xeon).", "HSE06 single point, 4 runs (164 atoms): 360 to 808 s each on 16 vCPUs (AMD EPYC, Intel Xeon)."]}